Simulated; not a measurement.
{"formula": "PbPtF6", "space_group": "R-3m", "property": "elastic stiffness", "method": {"name": "r²SCAN, from the stresses under strains of about 1% with the atoms relaxed, at 0 K", "program": "dft", "known_error": "In our tests of r²SCAN on semiconductors and insulators without moments, the bulk modulus was typically 6% from the measured one (167 crystals), and the shear modulus 4%, mostly too high (57)."}, "notes": ["The constants are the independent ones, in Voigt's notation, with x along a and y in the plane of a and b.", "The first three moduli are a polycrystal's, as Hill's means of Reuss's and Voigt's bounds, and they give the sound speeds and the Debye temperature. The hydrostatic bulk modulus is a single crystal's, in the limit of zero pressure. The minimum conductivity is Cahill's estimate of what vibrations alone would carry in the same solid fully disordered, at high temperature, and isn't the crystal's.", "An elastically stable crystal can still have unstable vibrations.", "The values leave out spin–orbit coupling.", "The remaining notes are on the crystal's structure and ground state.", "A real form can lie above another if it is made at high pressure or temperature. DFT can also misrank two forms, as r²SCAN puts rutile above anatase, and hcp Co above bcc.", "In our tests on compounds of Rh, Ir, Pd, Pt or Au with oxygen or a halogen, the gap in r²SCAN was typically 30 to 50% narrower than HSE06's, which may itself be too wide.", "With spin–orbit coupling a gap in r²SCAN is usually too narrow, so it needn't be nearer the real one than the gap without."], "caution": "The crystal's structure or ground state is in some doubt; see the notes after the results.", "structure": {"cell": {"a": 7.294, "c": 7.094}, "sites": [["Pb", "3a", 0, 0, 0], ["Pt", "3b", 0, 0, 0.5], ["F", "18h", 0.1184, 0.8816, 0.6743]], "relaxed_in": "r²SCAN", "starting_structure": "a calculated one from the Materials Project"}, "values": {"bulk_modulus_GPa": 68.3, "shear_modulus_GPa": 21.1, "young_modulus_GPa": 57.3, "poisson_ratio": 0.36, "elastically_stable": true, "elastic_constants_GPa": {"C11": 82.5, "C12": 58.0, "C13": 49.7, "C33": 150, "C44": 26.0, "C14": -0.3}, "density_g_per_cm3": 7.87, "hydrostatic_bulk_modulus_GPa": 66.7, "bulk_modulus_bounds_GPa": [66.7, 70.0], "shear_modulus_bounds_GPa": [18.8, 23.3], "universal_anisotropy_index": 1.3, "bulk_over_shear_modulus": 3.24, "young_moduli_along_x_y_z_GPa": [39.9, 39.9, 115], "linear_compressibilities_along_x_y_z_per_TPa": [6.22, 6.22, 2.55], "longitudinal_sound_speed_km_per_s": 3.5, "transverse_sound_speed_km_per_s": 1.64, "mean_sound_speed_km_per_s": 1.84, "debye_temperature_K": 230, "minimum_lattice_thermal_conductivity_W_per_m_K": 0.66}, "measured": ["Measured: density 7.98 g/cm³ (BaGeF6 type, powder)."], "ground_state": {"method": "r²SCAN", "program": "dft", "energy_above_hull_meV_per_atom": 9, "magnetic_order": "none"}, "notes_on_the_results": {"notes": ["The remaining notes are on the crystal's structure and ground state.", "The crystal lies 9 meV per atom above another structure of this formula, one from our own calculations in space group R-3."]}, "run_times": {"this_property": ["r²SCAN relaxation in a fixed cell for the elastic constants, 4 runs (8 atoms, 160 k-points): from 23 s (3 steps) to 30 s (4 steps) on 4 vCPUs (AMD EPYC), summing to 1.8 min."]}}